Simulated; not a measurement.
{"material": "amorphous La₀.₈Dy₀.₂O₁.₅ on 4H-SiC", "family": "amorphous insulators on GaN and silicon carbide", "design": {"channel": "4H-SiC", "host": "La", "guest": "Dy", "share": 0.2, "nitrogen": 0}, "what": "one periodic stack of partly crystallised La₀.₈Dy₀.₂O₁.₅ and 4H-SiC(0001), with two interfaces", "formula": "Dy7La27C120H24O63Si120", "method": "Quenched from the melt with the learned potential PET-MAD, and partly relaxed in r²SCAN (our DFT code) with the channel's inner planes held. The barriers use this stack's line-up, HSE06 edges for the channel, and dielectric-dependent PBE0 edges for the vibrating glass. The channel is two mirrored halves, whose backs are capped with hydrogen and face each other across a gap.", "check_against_measurements": {"summary": "Barriers for holes were compared with 18 photoemission values from three groups, mostly of simple oxides on GaN. A change of insulator within one group's values was 0.63 eV off, against 1.03 eV for predicting no change, but among the metal oxides alone it was hardly better than predicting no change. Barriers for electrons failed the same check (1.6 eV off, no better than no change), and oxynitrides, the interface's own dipole and the other properties are unchecked.", "properties": {"barrier for holes": {"bar": "missed, with an error in a change of 0.63 eV, where 0.5 was allowed and predicting no change gives 1.03", "least_change_taken_as_resolved": "0.65 eV"}}, "failed": {"barrier for electrons": "an error in a change of 1.63 eV, against a bar of 0.50 and 1.60 for predicting no change"}}, "known_limit": "Against 12 measured cases on GaN and SiC, ten of this method's conduction edges were within about 0.8 eV, as often high as low. MgO's was about 3 eV too low, and that of an oxide of Al and Ti 1.5 eV too high. So a change in the barrier for electrons between insulators was no better than predicting none. Where our DFT code holds a lanthanide's 4f shell in the core, it uses pslibrary's PAW files with an added f projector. That projector was set by agreement with VASP, so a repeat in VASP isn't wholly independent.", "caveats": ["The learned potential treated Dy as Y. DFT has Dy with its 4f shell in the core, so the edges leave out any 4f levels.", "By our own rule, a cell is partly crystallised if its cations' strongest Bragg peak is over half a perfect crystal's. Glassy ones have 0.15 to 0.4 of it, and some lie between.", "The hybrid's gaps of these glasses can miss those of real films by about 2 eV either way. Silica's is 9.9 eV against a measured 8.9 (Afanas'ev and Stesmans, 2000), and MgO's barriers on GaN are 2.3 eV for holes and 0.1 for electrons, against a measured 1.2 and 2.8 (Supardan and colleagues, 2019)."], "caution": "Some of these results are doubtful; see the notes after them.", "quench_ps": 13.8, "partly_crystallised": true, "strongest_bragg_peak_of_the_cations": 0.628, "barriers_ev": {"electrons": -0.158, "holes": 2.014}, "r2scan_gap_at_one_k_point_ev": 0.646, "largest_force_left_ev_angstrom": 0.07, "structure_from_learned_potential": {"lattice_angstrom": [[9.228, 5.328, 0.0], [-9.228, 5.328, 0.0], [0.0, 0.0, 46.295]], "sites_fractional": [["Si", 0.9983, 0.4994, 0.5917], ["Si", 0.1678, 0.833, 0.5942], ["Si", 0.0041, 0.0064, 0.5935], ["Si", 0.1672, 0.3356, 0.5921], ["Si", 0.3393, 0.6699, 0.5933], ["Si", 0.337, 0.1625, 0.591], ["Si", 0.4987, 0.4957, 0.5927], ["Si", 0.6724, 0.8368, 0.5924], ["Si", 0.5094, 0.0024, 0.5917], ["Si", 0.6648, 0.3303, 0.5923], ["Si", 0.8314, 0.6621, 0.5936], ["Si", 0.838, 0.1722, 0.5917], ["C", 0.1692, 0.6677, 0.5799], ["C", 0.3359, 0.9957, 0.5788], ["C", 0.1705, 0.169, 0.579], ["C", 0.3352, 0.5015, 0.579], ["C", 0.5043, 0.8337, 0.5787], ["C", 0.5001, 0.3321, 0.5781], ["C", 0.6668, 0.6653, 0.5798], ["C", 0.8373, 0.0031, 0.5787], ["C", 0.6703, 0.1685, 0.5777], ["C", 0.8323, 0.4992, 0.5785], ["C", 0.0001, 0.8337, 0.5806], ["C", 0.0034, 0.3364, 0.5778], ["Si", 0.1673, 0.6672, 0.5383], ["Si", 0.3335, 0.9987, 0.5378], ["Si", 0.167, 0.1671, 0.5378], ["Si", 0.3336, 0.5004, 0.5379], ["Si", 0.5006, 0.8332, 0.5378], ["Si", 0.5, 0.3333, 0.5375], ["Si", 0.6667, 0.6663, 0.5382], ["Si", 0.834, 0.0004, 0.5378], ["Si", 0.6672, 0.167, 0.5374], ["Si", 0.8329, 0.4999, 0.5378], ["Si", 0.9999, 0.8333, 0.5386], ["Si", 0.0005, 0.3339, 0.5374], ["C", 0.1667, 0.5, 0.5241], ["C", 0.3333, 0.8333, 0.5241], ["C", 0.1667, 1.0, 0.5241], ["C", 0.3333, 0.3333, 0.5241], ["C", 0.5, 0.6667, 0.5241], ["C", 0.5, 0.1667, 0.5241], ["C", 0.6667, 0.5, 0.5241], ["C", 0.8333, 0.8333, 0.5241], ["C", 0.6667, 1.0, 0.5241], ["C", 0.8333, 0.3333, 0.5241], ["C", 0.0, 0.6667, 0.5241], ["C", 0.0, 0.1667, 0.5241], ["Si", 0.1667, 0.5, 0.4832], ["Si", 0.3333, 0.8333, 0.4832], ["Si", 0.1667, 1.0, 0.4832], ["Si", 0.3333, 0.3333, 0.4832], ["Si", 0.5, 0.6667, 0.4832], ["Si", 0.5, 0.1667, 0.4832], ["Si", 0.6667, 0.5, 0.4832], ["Si", 0.8333, 0.8333, 0.4832], ["Si", 0.6667, 1.0, 0.4832], ["Si", 0.8333, 0.3333, 0.4832], ["Si", 0.0, 0.6667, 0.4832], ["Si", 0.0, 0.1667, 0.4832], ["C", 0.1667, 0.6667, 0.4695], ["C", 0.3333, 0.0, 0.4695], ["C", 0.1667, 0.1667, 0.4695], ["C", 0.3333, 0.5, 0.4695], ["C", 0.5, 0.8333, 0.4695], ["C", 0.5, 0.3333, 0.4695], ["C", 0.6667, 0.6667, 0.4695], ["C", 0.8333, 0.0, 0.4695], ["C", 0.6667, 0.1667, 0.4695], ["C", 0.8333, 0.5, 0.4695], ["C", 0.0, 0.8333, 0.4695], ["C", 0.0, 0.3333, 0.4695], ["Si", 0.1667, 0.6667, 0.4288], ["Si", 0.3333, 0.0, 0.4288], ["Si", 0.1667, 0.1667, 0.4288], ["Si", 0.3333, 0.5, 0.4288], ["Si", 0.5, 0.8333, 0.4288], ["Si", 0.5, 0.3333, 0.4288], ["Si", 0.6667, 0.6667, 0.4288], ["Si", 0.8333, 0.0, 0.4288], ["Si", 0.6667, 0.1667, 0.4288], ["Si", 0.8333, 0.5, 0.4288], ["Si", 0.0, 0.8333, 0.4288], ["Si", 0.0, 0.3333, 0.4288], ["C", 1.0, 0.5, 0.4153], ["C", 0.1667, 0.8333, 0.4153], ["C", 0.0, 0.0, 0.4153], ["C", 0.1667, 0.3333, 0.4153], ["C", 0.3333, 0.6667, 0.4153], ["C", 0.3333, 0.1667, 0.4153], ["C", 0.5, 0.5, 0.4153], ["C", 0.6667, 0.8333, 0.4153], ["C", 0.5, 1.0, 0.4153], ["C", 0.6667, 0.3333, 0.4153], ["C", 0.8333, 0.6667, 0.4153], ["C", 0.8333, 0.1667, 0.4153], ["Si", 1.0, 0.5, 0.3744], ["Si", 0.1667, 0.8333, 0.3744], ["Si", 0.0, 0.0, 0.3744], ["Si", 0.1667, 0.3333, 0.3744], ["Si", 0.3333, 0.6667, 0.3744], ["Si", 0.3333, 0.1667, 0.3744], ["Si", 0.5, 0.5, 0.3744], ["Si", 0.6667, 0.8333, 0.3744], ["Si", 0.5, 1.0, 0.3744], ["Si", 0.6667, 0.3333, 0.3744], ["Si", 0.8333, 0.6667, 0.3744], ["Si", 0.8333, 0.1667, 0.3744], ["C", 0.1667, 0.6667, 0.3608], ["C", 0.3333, 0.0, 0.3608], ["C", 0.1667, 0.1667, 0.3608], ["C", 0.3333, 0.5, 0.3608], ["C", 0.5, 0.8333, 0.3608], ["C", 0.5, 0.3333, 0.3608], ["C", 0.6667, 0.6667, 0.3608], ["C", 0.8333, 0.0, 0.3608], ["C", 0.6667, 0.1667, 0.3608], ["C", 0.8333, 0.5, 0.3608], ["C", 0.0, 0.8333, 0.3608], ["C", 0.0, 0.3333, 0.3608], ["H", 0.1667, 0.6667, 0.3377], ["H", 0.3333, 0.0, 0.3377], ["H", 0.1667, 0.1667, 0.3377], ["H", 0.3333, 0.5, 0.3377], ["H", 0.5, 0.8333, 0.3377], ["H", 0.5, 0.3333, 0.3377], ["H", 0.6667, 0.6667, 0.3377], ["H", 0.8333, 0.0, 0.3377], ["H", 0.6667, 0.1667, 0.3377], ["H", 0.8333, 0.5, 0.3377], ["H", 0.0, 0.8333, 0.3377], ["H", 0.0, 0.3333, 0.3377], ["Si", 0.0021, 0.5022, 0.0003], ["Si", 0.1613, 0.8344, 0.9992], ["Si", 0.9989, 0.0014, 0.004], ["Si", 0.1679, 0.3332, 0.0006], ["Si", 0.3318, 0.6696, 0.9981], ["Si", 0.329, 0.1648, 0.9994], ["Si", 0.4995, 0.5041, 0.9996], ["Si", 0.6663, 0.839, 0.0004], ["Si", 0.5003, 0.0035, 0.9994], ["Si", 0.6664, 0.3344, 0.9977], ["Si", 0.8276, 0.6704, 0.0002], ["Si", 0.8391, 0.1704, 0.0006], ["C", 0.1669, 0.6707, 0.0134], ["C", 0.3311, 0.0, 0.0131], ["C", 0.1668, 0.1673, 0.0148], ["C", 0.3329, 0.5032, 0.0132], ["C", 0.4981, 0.8357, 0.0133], ["C", 0.4987, 0.3338, 0.0123], ["C", 0.6635, 0.6699, 0.0142], ["C", 0.8333, 0.0023, 0.0148], ["C", 0.6688, 0.1696, 0.013], ["C", 0.8318, 0.5021, 0.0126], ["C", 0.9973, 0.8331, 0.0144], ["C", 0.0027, 0.3362, 0.0144], ["Si", 0.1672, 0.6677, 0.054], ["Si", 0.333, 0.9998, 0.0539], ["Si", 0.1669, 0.1667, 0.055], ["Si", 0.3334, 0.5011, 0.054], ["Si", 0.4991, 0.8334, 0.054], ["Si", 0.5, 0.3333, 0.0536], ["Si", 0.6657, 0.6669, 0.0544], ["Si", 0.8333, 0.0003, 0.0551], ["Si", 0.667, 0.1675, 0.0538], ["Si", 0.8326, 0.4999, 0.0537], ["Si", 0.9997, 0.8331, 0.0549], ["Si", 0.0006, 0.3341, 0.0546], ["C", 0.1667, 0.5, 0.0679], ["C", 0.3333, 0.8333, 0.0679], ["C", 0.1667, 1.0, 0.0679], ["C", 0.3333, 0.3333, 0.0679], ["C", 0.5, 0.6667, 0.0679], ["C", 0.5, 0.1667, 0.0679], ["C", 0.6667, 0.5, 0.0679], ["C", 0.8333, 0.8333, 0.0679], ["C", 0.6667, 1.0, 0.0679], ["C", 0.8333, 0.3333, 0.0679], ["C", 0.0, 0.6667, 0.0679], ["C", 0.0, 0.1667, 0.0679], ["Si", 0.1667, 0.5, 0.1088], ["Si", 0.3333, 0.8333, 0.1088], ["Si", 0.1667, 1.0, 0.1088], ["Si", 0.3333, 0.3333, 0.1088], ["Si", 0.5, 0.6667, 0.1088], ["Si", 0.5, 0.1667, 0.1088], ["Si", 0.6667, 0.5, 0.1088], ["Si", 0.8333, 0.8333, 0.1088], ["Si", 0.6667, 1.0, 0.1088], ["Si", 0.8333, 0.3333, 0.1088], ["Si", 0.0, 0.6667, 0.1088], ["Si", 0.0, 0.1667, 0.1088], ["C", 0.1667, 0.6667, 0.1224], ["C", 0.3333, 0.0, 0.1224], ["C", 0.1667, 0.1667, 0.1224], ["C", 0.3333, 0.5, 0.1224], ["C", 0.5, 0.8333, 0.1224], ["C", 0.5, 0.3333, 0.1224], ["C", 0.6667, 0.6667, 0.1224], ["C", 0.8333, 0.0, 0.1224], ["C", 0.6667, 0.1667, 0.1224], ["C", 0.8333, 0.5, 0.1224], ["C", 0.0, 0.8333, 0.1224], ["C", 0.0, 0.3333, 0.1224], ["Si", 0.1667, 0.6667, 0.1632], ["Si", 0.3333, 0.0, 0.1632], ["Si", 0.1667, 0.1667, 0.1632], ["Si", 0.3333, 0.5, 0.1632], ["Si", 0.5, 0.8333, 0.1632], ["Si", 0.5, 0.3333, 0.1632], ["Si", 0.6667, 0.6667, 0.1632], ["Si", 0.8333, 0.0, 0.1632], ["Si", 0.6667, 0.1667, 0.1632], ["Si", 0.8333, 0.5, 0.1632], ["Si", 0.0, 0.8333, 0.1632], ["Si", 0.0, 0.3333, 0.1632], ["C", 1.0, 0.5, 0.1766], ["C", 0.1667, 0.8333, 0.1766], ["C", 0.0, 0.0, 0.1766], ["C", 0.1667, 0.3333, 0.1766], ["C", 0.3333, 0.6667, 0.1766], ["C", 0.3333, 0.1667, 0.1766], ["C", 0.5, 0.5, 0.1766], ["C", 0.6667, 0.8333, 0.1766], ["C", 0.5, 1.0, 0.1766], ["C", 0.6667, 0.3333, 0.1766], ["C", 0.8333, 0.6667, 0.1766], ["C", 0.8333, 0.1667, 0.1766], ["Si", 1.0, 0.5, 0.2175], ["Si", 0.1667, 0.8333, 0.2175], ["Si", 0.0, 0.0, 0.2175], ["Si", 0.1667, 0.3333, 0.2175], ["Si", 0.3333, 0.6667, 0.2175], ["Si", 0.3333, 0.1667, 0.2175], ["Si", 0.5, 0.5, 0.2175], ["Si", 0.6667, 0.8333, 0.2175], ["Si", 0.5, 1.0, 0.2175], ["Si", 0.6667, 0.3333, 0.2175], ["Si", 0.8333, 0.6667, 0.2175], ["Si", 0.8333, 0.1667, 0.2175], ["C", 0.1667, 0.6667, 0.2312], ["C", 0.3333, 0.0, 0.2312], ["C", 0.1667, 0.1667, 0.2312], ["C", 0.3333, 0.5, 0.2312], ["C", 0.5, 0.8333, 0.2312], ["C", 0.5, 0.3333, 0.2312], ["C", 0.6667, 0.6667, 0.2312], ["C", 0.8333, 0.0, 0.2312], ["C", 0.6667, 0.1667, 0.2312], ["C", 0.8333, 0.5, 0.2312], ["C", 0.0, 0.8333, 0.2312], ["C", 0.0, 0.3333, 0.2312], ["H", 0.1667, 0.6667, 0.2543], ["H", 0.3333, 0.0, 0.2543], ["H", 0.1667, 0.1667, 0.2543], ["H", 0.3333, 0.5, 0.2543], ["H", 0.5, 0.8333, 0.2543], ["H", 0.5, 0.3333, 0.2543], ["H", 0.6667, 0.6667, 0.2543], ["H", 0.8333, 0.0, 0.2543], ["H", 0.6667, 0.1667, 0.2543], ["H", 0.8333, 0.5, 0.2543], ["H", 0.0, 0.8333, 0.2543], ["H", 0.0, 0.3333, 0.2543], ["O", 0.3201, 0.4729, 0.6825], ["O", 0.7034, 0.5392, 0.6923], ["La", 0.3092, 0.4114, 0.7314], ["La", 0.3301, 0.8737, 0.7981], ["O", 0.0603, 0.0207, 0.8498], ["O", 0.0827, 0.1857, 0.9067], ["La", 0.6329, 0.7562, 0.7971], ["O", 0.042, 0.8318, 0.7092], ["O", 0.6809, 0.8436, 0.628], ["O", 0.675, 0.8575, 0.9659], ["O", 0.6275, 0.527, 0.813], ["O", 0.5034, 0.9125, 0.9042], ["O", 0.6558, 0.3237, 0.627], ["O", 0.6648, 0.3301, 0.9621], ["La", 0.9154, 0.5954, 0.9319], ["La", 0.7124, 0.1597, 0.9322], ["La", 0.0885, 0.8282, 0.871], ["O", 0.491, 0.8666, 0.6838], ["O", 0.9211, 0.3495, 0.8128], ["O", 0.7087, 0.2405, 0.6871], ["O", 0.9034, 0.3782, 0.9136], ["La", 0.861, 0.5548, 0.7953], ["La", 0.4906, 0.0792, 0.8699], ["O", 0.5725, 0.9356, 0.7754], ["La", 0.966, 0.8439, 0.6591], ["O", 0.8557, 0.1694, 0.9659], ["La", 0.8373, 0.9875, 0.8685], ["O", 0.9901, 0.4963, 0.6272], ["O", 0.3474, 0.6722, 0.6293], ["La", 0.4571, 0.2778, 0.7958], ["Dy", 0.1641, 0.5168, 0.6545], ["O", 0.501, 0.0107, 0.9643], ["O", 0.0108, 0.5023, 0.9657], ["Dy", 0.0985, 0.0246, 0.9345], ["O", 0.866, 0.8038, 0.7797], ["Dy", 0.7189, 0.1465, 0.7989], ["O", 0.6401, 0.7533, 0.8717], ["O", 0.0136, 0.0218, 0.6289], ["Dy", 0.3224, 0.8524, 0.9346], ["O", 0.9286, 0.8447, 0.9088], ["La", 0.6405, 0.7096, 0.9297], ["O", 0.2612, 0.0052, 0.9078], ["La", 0.0426, 0.0546, 0.7969], ["La", 0.7995, 0.7358, 0.7281], ["O", 0.167, 0.4548, 0.8576], ["O", 0.2359, 0.5711, 0.7473], ["Dy", 0.0883, 0.6541, 0.727], ["O", 0.7467, 0.1512, 0.8744], ["O", 0.3261, 0.6733, 0.9629], ["La", 0.3698, 0.9883, 0.6591], ["O", 0.8481, 0.1861, 0.6265], ["O", 0.8209, 0.6843, 0.9656], ["Dy", 0.8068, 0.4513, 0.6583], ["La", 0.6448, 0.5378, 0.8637], ["O", 0.5559, 0.6569, 0.7476], ["O", 0.162, 0.6756, 0.9051], ["O", 0.6812, 0.5217, 0.9134], ["O", 0.5053, 0.5129, 0.9644], ["O", 0.8843, 0.591, 0.8562], ["O", 0.5268, 0.1155, 0.8208], ["La", 0.9281, 0.3957, 0.8638], ["O", 0.8243, 0.6497, 0.6297], ["O", 0.3111, 0.1563, 0.9644], ["La", 0.4685, 0.8113, 0.7318], ["O", 0.2508, 0.0388, 0.7874], ["O", 0.1732, 0.3197, 0.9661], ["O", 0.8727, 0.5646, 0.745], ["O", 0.1086, 0.6597, 0.7992], ["O", 0.4384, 0.2936, 0.746], ["O", 0.3051, 0.8637, 0.8514], ["O", 0.5296, 0.0081, 0.627], ["O", 0.1663, 0.3416, 0.6281], ["La", 0.3748, 0.6909, 0.8697], ["O", 0.2888, 0.8639, 0.7419], ["La", 0.5572, 0.6731, 0.6618], ["O", 0.1443, 0.837, 0.964], ["La", 0.1489, 0.4415, 0.9297], ["O", 0.3971, 0.6826, 0.8186], ["O", 0.4873, 0.4829, 0.6286], ["O", 0.468, 0.2911, 0.8755], ["Dy", 0.3122, 0.2942, 0.653], ["La", 0.7318, 0.0512, 0.6628], ["O", 0.3417, 0.1497, 0.6263], ["La", 0.2249, 0.0464, 0.733], ["O", 0.6843, 0.309, 0.7758], ["La", 0.6633, 0.3477, 0.7253], ["O", 0.8011, 0.9991, 0.8188], ["O", 0.0296, 0.5437, 0.6865], ["O", 0.7776, 0.8602, 0.6872], ["O", 0.3117, 0.1491, 0.6874], ["La", 0.4598, 0.3342, 0.9302], ["O", 0.246, 0.2959, 0.8147], ["La", 0.1768, 0.4795, 0.8013], ["La", 0.2345, 0.2732, 0.8657], ["O", 0.1244, 0.1902, 0.7516], ["O", 0.1676, 0.8371, 0.6305], ["O", 0.3859, 0.4982, 0.904]]}, "structure_after_r2scan": {"lattice_angstrom": [[9.228, 5.328, 0.0], [-9.228, 5.328, 0.0], [0.0, 0.0, 46.295]], "sites_fractional": [["Si", 0.9975, 0.4984, 0.5915], ["Si", 0.1664, 0.8303, 0.5935], ["Si", 0.0045, 0.0066, 0.5937], ["Si", 0.1634, 0.3368, 0.5906], ["Si", 0.3377, 0.6683, 0.5924], ["Si", 0.3396, 0.1616, 0.5906], ["Si", 0.4912, 0.4877, 0.5913], ["Si", 0.6684, 0.8321, 0.5923], ["Si", 0.5081, 0.0002, 0.5909], ["Si", 0.6647, 0.3302, 0.5913], ["Si", 0.8288, 0.6605, 0.5941], ["Si", 0.8347, 0.1697, 0.5921], ["C", 0.1675, 0.6658, 0.5793], ["C", 0.3345, 0.9936, 0.5784], ["C", 0.1711, 0.1693, 0.5792], ["C", 0.3323, 0.5002, 0.5778], ["C", 0.5032, 0.8322, 0.5781], ["C", 0.4998, 0.3294, 0.577], ["C", 0.6631, 0.661, 0.5799], ["C", 0.8358, 0.0008, 0.5794], ["C", 0.6689, 0.1671, 0.5774], ["C", 0.8325, 0.4998, 0.5785], ["C", 0.9984, 0.833, 0.581], ["C", 0.9984, 0.3338, 0.5774], ["Si", 0.167, 0.6667, 0.5381], ["Si", 0.3334, 0.9983, 0.5376], ["Si", 0.1674, 0.1672, 0.5379], ["Si", 0.3331, 0.5003, 0.5374], ["Si", 0.5005, 0.8329, 0.5376], ["Si", 0.5, 0.3326, 0.5371], ["Si", 0.666, 0.6653, 0.5383], ["Si", 0.8338, 0.0001, 0.5382], ["Si", 0.6672, 0.1668, 0.5374], ["Si", 0.8331, 0.5002, 0.5378], ["Si", 0.9993, 0.833, 0.5387], ["Si", 0.9993, 0.3334, 0.5372], ["C", 0.1667, 0.5, 0.5241], ["C", 0.3333, 0.8333, 0.5241], ["C", 0.1667, 1.0, 0.5241], ["C", 0.3333, 0.3333, 0.5241], ["C", 0.5, 0.6667, 0.5241], ["C", 0.5, 0.1667, 0.5241], ["C", 0.6667, 0.5, 0.5241], ["C", 0.8333, 0.8333, 0.5241], ["C", 0.6667, 1.0, 0.5241], ["C", 0.8333, 0.3333, 0.5241], ["C", 0.0, 0.6667, 0.5241], ["C", 0.0, 0.1667, 0.5241], ["Si", 0.1667, 0.5, 0.4832], ["Si", 0.3333, 0.8333, 0.4832], ["Si", 0.1667, 1.0, 0.4832], ["Si", 0.3333, 0.3333, 0.4832], ["Si", 0.5, 0.6667, 0.4832], ["Si", 0.5, 0.1667, 0.4832], ["Si", 0.6667, 0.5, 0.4832], ["Si", 0.8333, 0.8333, 0.4832], ["Si", 0.6667, 1.0, 0.4832], ["Si", 0.8333, 0.3333, 0.4832], ["Si", 0.0, 0.6667, 0.4832], ["Si", 0.0, 0.1667, 0.4832], ["C", 0.1667, 0.6667, 0.4695], ["C", 0.3333, 0.0, 0.4695], ["C", 0.1667, 0.1667, 0.4695], ["C", 0.3333, 0.5, 0.4695], ["C", 0.5, 0.8333, 0.4695], ["C", 0.5, 0.3333, 0.4695], ["C", 0.6667, 0.6667, 0.4695], ["C", 0.8333, 0.0, 0.4695], ["C", 0.6667, 0.1667, 0.4695], ["C", 0.8333, 0.5, 0.4695], ["C", 0.0, 0.8333, 0.4695], ["C", 0.0, 0.3333, 0.4695], ["Si", 0.1667, 0.6667, 0.4288], ["Si", 0.3333, 0.0, 0.4288], ["Si", 0.1667, 0.1667, 0.4288], ["Si", 0.3333, 0.5, 0.4288], ["Si", 0.5, 0.8333, 0.4288], ["Si", 0.5, 0.3333, 0.4288], ["Si", 0.6667, 0.6667, 0.4288], ["Si", 0.8333, 0.0, 0.4288], ["Si", 0.6667, 0.1667, 0.4288], ["Si", 0.8333, 0.5, 0.4288], ["Si", 0.0, 0.8333, 0.4288], ["Si", 0.0, 0.3333, 0.4288], ["C", 1.0, 0.5, 0.4153], ["C", 0.1667, 0.8333, 0.4153], ["C", 0.0, 0.0, 0.4153], ["C", 0.1667, 0.3333, 0.4153], ["C", 0.3333, 0.6667, 0.4153], ["C", 0.3333, 0.1667, 0.4153], ["C", 0.5, 0.5, 0.4153], ["C", 0.6667, 0.8333, 0.4153], ["C", 0.5, 1.0, 0.4153], ["C", 0.6667, 0.3333, 0.4153], ["C", 0.8333, 0.6667, 0.4153], ["C", 0.8333, 0.1667, 0.4153], ["Si", 1.0, 0.5, 0.3744], ["Si", 0.1667, 0.8333, 0.3744], ["Si", 0.0, 0.0, 0.3744], ["Si", 0.1667, 0.3333, 0.3744], ["Si", 0.3333, 0.6667, 0.3744], ["Si", 0.3333, 0.1667, 0.3744], ["Si", 0.5, 0.5, 0.3744], ["Si", 0.6667, 0.8333, 0.3744], ["Si", 0.5, 1.0, 0.3744], ["Si", 0.6667, 0.3333, 0.3744], ["Si", 0.8333, 0.6667, 0.3744], ["Si", 0.8333, 0.1667, 0.3744], ["C", 0.1667, 0.6667, 0.3608], ["C", 0.3333, 0.0, 0.3608], ["C", 0.1667, 0.1667, 0.3608], ["C", 0.3333, 0.5, 0.3608], ["C", 0.5, 0.8333, 0.3608], ["C", 0.5, 0.3333, 0.3608], ["C", 0.6667, 0.6667, 0.3608], ["C", 0.8333, 0.0, 0.3608], ["C", 0.6667, 0.1667, 0.3608], ["C", 0.8333, 0.5, 0.3608], ["C", 0.0, 0.8333, 0.3608], ["C", 0.0, 0.3333, 0.3608], ["H", 0.1667, 0.6667, 0.3377], ["H", 0.3333, 0.0, 0.3377], ["H", 0.1667, 0.1667, 0.3377], ["H", 0.3333, 0.5, 0.3377], ["H", 0.5, 0.8333, 0.3377], ["H", 0.5, 0.3333, 0.3377], ["H", 0.6667, 0.6667, 0.3377], ["H", 0.8333, 0.0, 0.3377], ["H", 0.6667, 0.1667, 0.3377], ["H", 0.8333, 0.5, 0.3377], ["H", 0.0, 0.8333, 0.3377], ["H", 0.0, 0.3333, 0.3377], ["Si", 0.0015, 0.5019, 0.9996], ["Si", 0.1638, 0.8334, 0.9995], ["Si", 0.9988, 0.0012, 0.0094], ["Si", 0.1707, 0.3361, 0.0006], ["Si", 0.3328, 0.6657, 0.9985], ["Si", 0.3273, 0.1603, 0.9992], ["Si", 0.4988, 0.5016, 0.9998], ["Si", 0.6655, 0.838, 0.9995], ["Si", 0.4953, 0.9977, 0.9989], ["Si", 0.665, 0.3314, 0.997], ["Si", 0.8286, 0.671, 0.9995], ["Si", 0.8417, 0.1719, 0.9997], ["C", 0.1671, 0.6687, 0.0129], ["C", 0.3308, 0.9985, 0.0135], ["C", 0.1667, 0.1674, 0.0147], ["C", 0.3344, 0.5022, 0.0139], ["C", 0.4979, 0.8336, 0.013], ["C", 0.4974, 0.3309, 0.0118], ["C", 0.6643, 0.6697, 0.0135], ["C", 0.8324, 0.0018, 0.0143], ["C", 0.6677, 0.166, 0.0117], ["C", 0.8312, 0.5014, 0.0118], ["C", 0.9984, 0.8331, 0.0142], ["C", 0.0034, 0.3367, 0.0138], ["Si", 0.1676, 0.6672, 0.0538], ["Si", 0.3335, 0.9995, 0.0541], ["Si", 0.1674, 0.1674, 0.0556], ["Si", 0.3336, 0.5013, 0.0542], ["Si", 0.4989, 0.8325, 0.0538], ["Si", 0.5, 0.3325, 0.0534], ["Si", 0.6653, 0.6666, 0.0541], ["Si", 0.8321, 0.0001, 0.0555], ["Si", 0.6668, 0.1669, 0.0534], ["Si", 0.8321, 0.4995, 0.0534], ["Si", 0.9998, 0.8325, 0.0555], ["Si", 0.0007, 0.3346, 0.0543], ["C", 0.1667, 0.5, 0.0679], ["C", 0.3333, 0.8333, 0.0679], ["C", 0.1667, 1.0, 0.0679], ["C", 0.3333, 0.3333, 0.0679], ["C", 0.5, 0.6667, 0.0679], ["C", 0.5, 0.1667, 0.0679], ["C", 0.6667, 0.5, 0.0679], ["C", 0.8333, 0.8333, 0.0679], ["C", 0.6667, 1.0, 0.0679], ["C", 0.8333, 0.3333, 0.0679], ["C", 0.0, 0.6667, 0.0679], ["C", 0.0, 0.1667, 0.0679], ["Si", 0.1667, 0.5, 0.1088], ["Si", 0.3333, 0.8333, 0.1088], ["Si", 0.1667, 1.0, 0.1088], ["Si", 0.3333, 0.3333, 0.1088], ["Si", 0.5, 0.6667, 0.1088], ["Si", 0.5, 0.1667, 0.1088], ["Si", 0.6667, 0.5, 0.1088], ["Si", 0.8333, 0.8333, 0.1088], ["Si", 0.6667, 1.0, 0.1088], ["Si", 0.8333, 0.3333, 0.1088], ["Si", 0.0, 0.6667, 0.1088], ["Si", 0.0, 0.1667, 0.1088], ["C", 0.1667, 0.6667, 0.1224], ["C", 0.3333, 0.0, 0.1224], ["C", 0.1667, 0.1667, 0.1224], ["C", 0.3333, 0.5, 0.1224], ["C", 0.5, 0.8333, 0.1224], ["C", 0.5, 0.3333, 0.1224], ["C", 0.6667, 0.6667, 0.1224], ["C", 0.8333, 0.0, 0.1224], ["C", 0.6667, 0.1667, 0.1224], ["C", 0.8333, 0.5, 0.1224], ["C", 0.0, 0.8333, 0.1224], ["C", 0.0, 0.3333, 0.1224], ["Si", 0.1667, 0.6667, 0.1632], ["Si", 0.3333, 0.0, 0.1632], ["Si", 0.1667, 0.1667, 0.1632], ["Si", 0.3333, 0.5, 0.1632], ["Si", 0.5, 0.8333, 0.1632], ["Si", 0.5, 0.3333, 0.1632], ["Si", 0.6667, 0.6667, 0.1632], ["Si", 0.8333, 0.0, 0.1632], ["Si", 0.6667, 0.1667, 0.1632], ["Si", 0.8333, 0.5, 0.1632], ["Si", 0.0, 0.8333, 0.1632], ["Si", 0.0, 0.3333, 0.1632], ["C", 1.0, 0.5, 0.1766], ["C", 0.1667, 0.8333, 0.1766], ["C", 0.0, 0.0, 0.1766], ["C", 0.1667, 0.3333, 0.1766], ["C", 0.3333, 0.6667, 0.1766], ["C", 0.3333, 0.1667, 0.1766], ["C", 0.5, 0.5, 0.1766], ["C", 0.6667, 0.8333, 0.1766], ["C", 0.5, 1.0, 0.1766], ["C", 0.6667, 0.3333, 0.1766], ["C", 0.8333, 0.6667, 0.1766], ["C", 0.8333, 0.1667, 0.1766], ["Si", 1.0, 0.5, 0.2175], ["Si", 0.1667, 0.8333, 0.2175], ["Si", 0.0, 0.0, 0.2175], ["Si", 0.1667, 0.3333, 0.2175], ["Si", 0.3333, 0.6667, 0.2175], ["Si", 0.3333, 0.1667, 0.2175], ["Si", 0.5, 0.5, 0.2175], ["Si", 0.6667, 0.8333, 0.2175], ["Si", 0.5, 1.0, 0.2175], ["Si", 0.6667, 0.3333, 0.2175], ["Si", 0.8333, 0.6667, 0.2175], ["Si", 0.8333, 0.1667, 0.2175], ["C", 0.1667, 0.6667, 0.2312], ["C", 0.3333, 0.0, 0.2312], ["C", 0.1667, 0.1667, 0.2312], ["C", 0.3333, 0.5, 0.2312], ["C", 0.5, 0.8333, 0.2312], ["C", 0.5, 0.3333, 0.2312], ["C", 0.6667, 0.6667, 0.2312], ["C", 0.8333, 0.0, 0.2312], ["C", 0.6667, 0.1667, 0.2312], ["C", 0.8333, 0.5, 0.2312], ["C", 0.0, 0.8333, 0.2312], ["C", 0.0, 0.3333, 0.2312], ["H", 0.1667, 0.6667, 0.2543], ["H", 0.3333, 0.0, 0.2543], ["H", 0.1667, 0.1667, 0.2543], ["H", 0.3333, 0.5, 0.2543], ["H", 0.5, 0.8333, 0.2543], ["H", 0.5, 0.3333, 0.2543], ["H", 0.6667, 0.6667, 0.2543], ["H", 0.8333, 0.0, 0.2543], ["H", 0.6667, 0.1667, 0.2543], ["H", 0.8333, 0.5, 0.2543], ["H", 0.0, 0.8333, 0.2543], ["H", 0.0, 0.3333, 0.2543], ["O", 0.3087, 0.4421, 0.6803], ["O", 0.6801, 0.5098, 0.6899], ["La", 0.287, 0.3802, 0.7288], ["La", 0.2982, 0.8353, 0.7961], ["O", 0.0246, 0.9831, 0.8481], ["O", 0.1295, 0.1797, 0.9121], ["La", 0.5984, 0.7167, 0.7976], ["O", 0.0132, 0.794, 0.7114], ["O", 0.6732, 0.8308, 0.6279], ["O", 0.6762, 0.8636, 0.9647], ["O", 0.5919, 0.4845, 0.8113], ["O", 0.4853, 0.861, 0.9047], ["O", 0.6578, 0.3282, 0.6259], ["O", 0.6655, 0.3247, 0.9613], ["La", 0.8575, 0.5449, 0.9328], ["La", 0.6885, 0.1199, 0.9344], ["La", 0.0549, 0.7876, 0.8709], ["O", 0.4815, 0.8615, 0.6846], ["O", 0.888, 0.3187, 0.8116], ["O", 0.695, 0.2213, 0.6849], ["O", 0.865, 0.3387, 0.913], ["La", 0.8269, 0.516, 0.7939], ["La", 0.4576, 0.042, 0.8699], ["O", 0.545, 0.9014, 0.7745], ["La", 0.9789, 0.8451, 0.6607], ["O", 0.8653, 0.1728, 0.9649], ["La", 0.791, 0.9382, 0.8655], ["O", 0.9928, 0.4975, 0.627], ["O", 0.3451, 0.6703, 0.628], ["La", 0.4248, 0.2401, 0.7936], ["Dy", 0.1701, 0.5198, 0.6542], ["O", 0.4811, 0.9918, 0.9635], ["O", 0.0078, 0.5018, 0.9645], ["Dy", 0.0848, 0.977, 0.9342], ["O", 0.8316, 0.767, 0.7793], ["Dy", 0.6839, 0.1098, 0.7985], ["O", 0.5984, 0.7121, 0.8583], ["O", 0.0252, 0.0307, 0.6296], ["Dy", 0.2983, 0.8116, 0.9342], ["O", 0.908, 0.827, 0.9048], ["La", 0.586, 0.6917, 0.9302], ["O", 0.2373, 0.9586, 0.9063], ["La", 0.0092, 0.0155, 0.7947], ["La", 0.7718, 0.7003, 0.7274], ["O", 0.1304, 0.4078, 0.8576], ["O", 0.212, 0.5323, 0.746], ["Dy", 0.065, 0.6224, 0.7301], ["O", 0.7133, 0.1111, 0.8728], ["O", 0.3321, 0.6634, 0.9629], ["La", 0.3683, 0.9772, 0.6583], ["O", 0.8401, 0.1797, 0.6271], ["O", 0.8322, 0.6949, 0.9648], ["Dy", 0.8065, 0.4344, 0.6581], ["La", 0.6135, 0.5008, 0.8623], ["O", 0.5267, 0.6179, 0.7464], ["O", 0.1313, 0.6385, 0.904], ["O", 0.6382, 0.5061, 0.9123], ["O", 0.5021, 0.5082, 0.9646], ["O", 0.8537, 0.5526, 0.854], ["O", 0.4958, 0.0828, 0.8208], ["La", 0.8952, 0.3568, 0.8627], ["O", 0.8195, 0.6498, 0.6304], ["O", 0.2961, 0.1392, 0.9645], ["La", 0.4448, 0.7777, 0.7303], ["O", 0.2179, 0.0006, 0.7861], ["O", 0.1883, 0.3294, 0.9663], ["O", 0.8382, 0.5251, 0.7437], ["O", 0.0755, 0.6216, 0.7887], ["O", 0.41, 0.2528, 0.7422], ["O", 0.2738, 0.8286, 0.85], ["O", 0.5279, 0.0021, 0.6261], ["O", 0.1534, 0.3455, 0.6261], ["La", 0.3348, 0.6479, 0.8673], ["O", 0.269, 0.8347, 0.7408], ["La", 0.568, 0.631, 0.6592], ["O", 0.1464, 0.8351, 0.9643], ["La", 0.1115, 0.408, 0.9298], ["O", 0.3499, 0.6399, 0.8149], ["O", 0.4616, 0.4551, 0.6263], ["O", 0.4307, 0.256, 0.8732], ["Dy", 0.2559, 0.2476, 0.6495], ["La", 0.7208, 0.025, 0.6616], ["O", 0.3503, 0.1486, 0.6257], ["La", 0.1953, 0.011, 0.7317], ["O", 0.6515, 0.2688, 0.7742], ["La", 0.6413, 0.3145, 0.7234], ["O", 0.7734, 0.9682, 0.8169], ["O", 0.0282, 0.5324, 0.6873], ["O", 0.7721, 0.8356, 0.6861], ["O", 0.2271, 0.0802, 0.6824], ["La", 0.4029, 0.3189, 0.9299], ["O", 0.2147, 0.2605, 0.8119], ["La", 0.1417, 0.4382, 0.7977], ["La", 0.1976, 0.2242, 0.8628], ["O", 0.0948, 0.1539, 0.7502], ["O", 0.1669, 0.8318, 0.6296], ["O", 0.3615, 0.5008, 0.9055]]}, "definitions": "The barrier for holes is the channel's valence edge less the insulator's, and that for electrons is the insulator's conduction edge less the channel's. By our own rule, the glass's valence edge passes over one filled level for every 20 anions, which in oxides usually puts it 0.2 to 0.7 eV under the highest, and with nitrogen can put it further. Its conduction edge passes over up to as many empty levels that are spread over fewer than ten atoms.", "notes_on_the_results": {"caveats": ["Half or more of this design's stacks partly crystallised, so its mean barriers aren't those of a wholly amorphous insulator."]}, "run_times": ["r²SCAN and HSE06 on the channel's crystal in our DFT code (8 atoms): 8 s on 16 vCPUs (Intel Xeon).", "melt, quench and vibrations of the glass with PET-MAD, 6 runs (90 atoms): 1,246 to 1,771 s each on 4 vCPUs (AMD EPYC).", "r²SCAN relaxation of the glass in our DFT code, 6 runs (90 atoms): 284 to 1,079 s each on 16 vCPUs (Intel Xeon).", "levels of the glass in our DFT code, once with HSE06 and twice with dielectric-dependent PBE0, 6 runs (90 atoms): 351 to 621 s each on 16 vCPUs (Intel Xeon).", "melt and quench of the insulator on the channel with PET-MAD, 10 runs (265 atoms): 593 to 5,757 s each on 16 vCPUs (AMD EPYC, Intel Xeon).", "r²SCAN relaxation of the stack in our DFT code, 10 runs (361 atoms): 213 to 1,081 s each on 16 vCPUs (Intel Xeon)."]}